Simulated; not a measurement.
{"formula": "CuAgIn", "space_group": "Pnma", "property": "plasma frequency and Fermi velocity", "method": {"name": "r²SCAN", "program": "The DFT code and BoltzTraP2 26.3.1", "known_error": "In our tests on 28 metals, its plasma frequencies missed the measured ones by 13% in the median and were mostly too high, most of all in the magnets Fe and FeSn, at 1.7 and 2.6 times the measured."}, "notes": ["BoltzTraP2 interpolated the bands from 3168 irreducible k-points. The sums over the Fermi surface are at 300 K, without spin–orbit coupling. The plasma frequency is Drude's, unscreened. All electrons are taken to have one mean free path λ, which isn't calculated. Correlations that make electrons heavier are left out."], "values": {"plasma_frequency_eV": 7.03, "rms_fermi_velocity_1e5_m_per_s": 11.9, "resistivity_times_mean_free_path_1e-16_ohm_m2": 12.3, "lowest_plasma_frequency_eV": 6.38, "highest_plasma_frequency_eV": 7.34, "resistivity_times_mean_free_path_along_best_axis_1e-16_ohm_m2": 11.4, "resistivity_times_mean_free_path_along_worst_axis_1e-16_ohm_m2": 14.3}, "structure": {"cell": {"a": 5.596, "b": 4.406, "c": 8.225}, "sites": [["Cu", "4c", 0.2192, 0.25, 0.1128], ["Ag", "4c", 0.0307, 0.25, 0.7763], ["In", "4c", 0.2089, 0.25, 0.4345]], "relaxed_in": "r²SCAN", "starting_structure": "a calculated one from the Open Quantum Materials Database"}, "ground_state": {"method": "r²SCAN", "program": "dft", "energy_above_hull_meV_per_atom": 72, "magnetic_order": "none"}, "notes_on_the_results": {"notes": ["The plasma frequency is 7.34 eV along c, 7.32 along b and 6.38 along a, with a root mean square of 7.03. On their own k-mesh, these sums have 0.23 states per eV and atom at the Fermi level.", "The resistivity times λ is 11.4 × 10⁻¹⁶ Ω m² along c, 11.5 along b and 14.3 along a, with a harmonic mean of 12.3."]}, "run_times": {"this_property": ["r²SCAN single point with band energies, 13 runs (12 atoms, 224 k-points): from 5 s (bands at 72 k-points) to 61 s (bands at 792 k-points) on 16 vCPUs, summing to 6.7 min.", "BoltzTraP2, band interpolation and Boltzmann transport, 4 runs (12 atoms, 6 bands): from 11 s (192 irreducible k-points) to 20 s (1,188 irreducible k-points) on 4 vCPUs (AMD EPYC), summing to 64 s.", "BoltzTraP2, band interpolation and Boltzmann transport (12 atoms, 6 bands, 3,168 irreducible k-points): 38 s on 32 vCPUs (Intel Xeon).", "Together these used 2.2 vCPU-hours."]}}